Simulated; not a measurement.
{"material": "amorphous Ta₀.₈Zr₀.₂O₂.₄ on 4H-SiC", "family": "amorphous insulators on GaN and silicon carbide", "design": {"channel": "4H-SiC", "host": "Ta", "guest": "Zr", "share": 0.2, "nitrogen": 0}, "what": "one cell of amorphous Ta₀.₈Zr₀.₂O₂.₄", "formula": "Ta24Zr6O72", "method": "Quenched from the melt with the learned potential PET-MAD, which also gave the vibrations, and relaxed with its cell in r²SCAN (our DFT code). The gap with vibrations is from one snapshot, so its difference from the gap at rest is noisy. A gap is at Γ. It passes over one filled level for every 20 anions, and up to as many empty ones that are spread over fewer than ten atoms. The optical permittivity is from r²SCAN in VASP.", "check_against_measurements": {"summary": "Barriers for holes were compared with 18 photoemission values from three groups, mostly of simple oxides on GaN. A change of insulator within one group's values was 0.63 eV off, against 1.03 eV for predicting no change, but among the metal oxides alone it was hardly better than predicting no change. Barriers for electrons failed the same check (1.6 eV off, no better than no change), and oxynitrides, the interface's own dipole and the other properties are unchecked.", "properties": {"barrier for holes": {"bar": "missed, with an error in a change of 0.63 eV, where 0.5 was allowed and predicting no change gives 1.03", "least_change_taken_as_resolved": "0.65 eV"}}, "failed": {"barrier for electrons": "an error in a change of 1.63 eV, against a bar of 0.50 and 1.60 for predicting no change"}}, "known_limit": "Against 12 measured cases on GaN and SiC, ten of this method's conduction edges were within about 0.8 eV, as often high as low. MgO's was about 3 eV too low, and that of an oxide of Al and Ti 1.5 eV too high. So a change in the barrier for electrons between insulators was no better than predicting none.", "caveats": ["By our own rule, a cell is partly crystallised if its cations' strongest Bragg peak is over half a perfect crystal's. Glassy ones have 0.15 to 0.4 of it, and some lie between.", "The hybrid's gaps of these glasses can miss those of real films by about 2 eV either way. Silica's is 9.9 eV against a measured 8.9 (Afanas'ev and Stesmans, 2000), and MgO's barriers on GaN are 2.3 eV for holes and 0.1 for electrons, against a measured 1.2 and 2.8 (Supardan and colleagues, 2019)."], "quench_ps": 13.8, "partly_crystallised": false, "density_g_cm3": 6.341, "optical_permittivity_zz": 3.938, "gap_ev": {"r2scan": 4.157, "hse06": 5.232, "dielectric_dependent_pbe0": 6.036, "dielectric_dependent_pbe0_with_vibrations": 5.596}, "cations": {"Ta": {"anions_around": 5.458, "median_bond_angstrom": 1.941}, "Zr": {"anions_around": 6.0, "median_bond_angstrom": 2.104}}, "largest_force_left_ev_angstrom": 0.042, "structure_from_learned_potential": {"lattice_angstrom": [[11.824, 0.0, 0.0], [0.0, 11.824, 0.0], [0.0, 0.0, 11.824]], "sites_fractional": [["O", 0.4692, 0.8137, 0.0553], ["O", 0.2999, 0.6264, 0.9213], ["O", 0.8496, 0.6537, 0.2623], ["O", 0.4537, 0.94, 0.4858], ["Zr", 0.8422, 0.4942, 0.4987], ["O", 0.3654, 0.7199, 0.6944], ["O", 0.7501, 0.4949, 0.6371], ["O", 0.0295, 0.3003, 0.9798], ["O", 0.9795, 0.7242, 0.6164], ["Zr", 0.9787, 0.6969, 0.7867], ["Ta", 0.6501, 0.1541, 0.8199], ["Ta", 0.3288, 0.5874, 0.7758], ["O", 0.2988, 0.7986, 0.4761], ["O", 0.9782, 0.8113, 0.381], ["Ta", 0.0419, 0.083, 0.5024], ["O", 0.4715, 0.5323, 0.8046], ["O", 0.6476, 0.0016, 0.8008], ["Ta", 0.6268, 0.5155, 0.733], ["O", 0.41, 0.8871, 0.2721], ["O", 0.9749, 0.9486, 0.5574], ["O", 0.4932, 0.5903, 0.037], ["O", 0.3474, 0.101, 0.3494], ["O", 0.8122, 0.3517, 0.0276], ["O", 0.2867, 0.3357, 0.3256], ["Ta", 0.6293, 0.9156, 0.4965], ["O", 0.0715, 0.1465, 0.6396], ["Ta", 0.9911, 0.5809, 0.2307], ["Ta", 0.1717, 0.1727, 0.7733], ["O", 0.9774, 0.0751, 0.9511], ["O", 0.7665, 0.3545, 0.4515], ["O", 0.3983, 0.5524, 0.2349], ["O", 0.186, 0.0089, 0.4729], ["O", 0.1496, 0.532, 0.2754], ["O", 0.0503, 0.8125, 0.8879], ["Zr", 0.491, 0.5319, 0.37], ["Ta", 0.5989, 0.7104, 0.0497], ["O", 0.6278, 0.6696, 0.7155], ["Ta", 0.1316, 0.3961, 0.3531], ["Ta", 0.8962, 0.8147, 0.5195], ["Zr", 0.6804, 0.8281, 0.7616], ["O", 0.2997, 0.1887, 0.6911], ["O", 0.6505, 0.5703, 0.347], ["Ta", 0.9036, 0.2132, 0.9977], ["O", 0.7551, 0.8671, 0.3918], ["O", 0.6484, 0.762, 0.1949], ["Zr", 0.1908, 0.3003, 0.0569], ["Ta", 0.4325, 0.7631, 0.5507], ["Ta", 0.4132, 0.2476, 0.3614], ["Ta", 0.1193, 0.4454, 0.659], ["O", 0.406, 0.0301, 0.0898], ["O", 0.4269, 0.238, 0.5226], ["O", 0.2072, 0.9025, 0.263], ["O", 0.5722, 0.7685, 0.4333], ["O", 0.0164, 0.0266, 0.3216], ["O", 0.645, 0.7867, 0.9238], ["O", 0.2796, 0.723, 0.1302], ["O", 0.2272, 0.2258, 0.9113], ["O", 0.152, 0.0215, 0.8256], ["O", 0.0769, 0.2264, 0.3924], ["O", 0.4358, 0.6088, 0.5099], ["O", 0.2373, 0.4637, 0.0644], ["O", 0.0808, 0.3285, 0.2079], ["Ta", 0.3372, 0.5842, 0.0879], ["Ta", 0.3453, 0.8764, 0.1276], ["O", 0.1528, 0.5835, 0.7362], ["Zr", 0.7423, 0.2025, 0.5134], ["O", 0.0562, 0.7208, 0.1929], ["O", 0.5198, 0.1976, 0.2422], ["O", 0.7295, 0.6056, 0.0493], ["O", 0.2218, 0.9232, 0.0275], ["O", 0.6426, 0.0701, 0.4639], ["O", 0.5374, 0.4122, 0.6351], ["O", 0.5522, 0.8565, 0.6364], ["O", 0.3648, 0.2732, 0.0813], ["O", 0.8887, 0.1409, 0.4849], ["O", 0.9242, 0.5592, 0.8691], ["O", 0.9718, 0.4733, 0.3655], ["O", 0.5056, 0.2336, 0.7761], ["O", 0.0997, 0.3251, 0.7544], ["O", 0.703, 0.4717, 0.8649], ["Ta", 0.0842, 0.9497, 0.9561], ["Ta", 0.8217, 0.5005, 0.9772], ["O", 0.5832, 0.1727, 0.9768], ["O", 0.9486, 0.52, 0.097], ["O", 0.1726, 0.4189, 0.5091], ["O", 0.7926, 0.1851, 0.8824], ["Ta", 0.3177, 0.9488, 0.3964], ["O", 0.5153, 0.3722, 0.3778], ["Ta", 0.7181, 0.7144, 0.3328], ["Ta", 0.0392, 0.166, 0.2389], ["O", 0.0071, 0.9275, 0.11], ["Ta", 0.0534, 0.8726, 0.2491], ["O", 0.9026, 0.1736, 0.1566], ["O", 0.7576, 0.8833, 0.5995], ["O", 0.838, 0.7778, 0.7886], ["O", 0.1538, 0.139, 0.1401], ["Ta", 0.4752, 0.1676, 0.0924], ["O", 0.9748, 0.4729, 0.6079], ["O", 0.7041, 0.2043, 0.6754], ["O", 0.3061, 0.4283, 0.6999], ["Ta", 0.4211, 0.3076, 0.6667], ["O", 0.8092, 0.669, 0.4762]]}, "structure_after_r2scan": {"lattice_angstrom": [[11.53, 0.117, -0.116], [0.117, 11.728, -0.042], [-0.116, -0.042, 11.703]], "sites_fractional": [["O", 0.4517, 0.7493, 0.0631], ["O", 0.3143, 0.5993, 0.937], ["O", 0.8395, 0.6182, 0.296], ["O", 0.4618, 0.9999, 0.4593], ["Zr", 0.8362, 0.5093, 0.4598], ["O", 0.3772, 0.7083, 0.7099], ["O", 0.7348, 0.4346, 0.5924], ["O", 0.0362, 0.2718, 0.9583], ["O", 0.032, 0.7573, 0.6168], ["Zr", 0.0057, 0.72, 0.7815], ["Ta", 0.6481, 0.1516, 0.8075], ["Ta", 0.3363, 0.5744, 0.7858], ["O", 0.3243, 0.8292, 0.4991], ["O", 0.9506, 0.8261, 0.3948], ["Ta", 0.0229, 0.1091, 0.5136], ["O", 0.4892, 0.5132, 0.7945], ["O", 0.6581, 0.9937, 0.7944], ["Ta", 0.6281, 0.5074, 0.6989], ["O", 0.3995, 0.8878, 0.2765], ["O", 0.9575, 0.9725, 0.561], ["O", 0.53, 0.5487, 0.0325], ["O", 0.3327, 0.1152, 0.3356], ["O", 0.8135, 0.3691, 0.0043], ["O", 0.3218, 0.3821, 0.3698], ["Ta", 0.6241, 0.9321, 0.4808], ["O", 0.0583, 0.1566, 0.6595], ["Ta", 0.9946, 0.5731, 0.2349], ["Ta", 0.1476, 0.2144, 0.795], ["O", 0.9304, 0.0637, 0.9644], ["O", 0.7882, 0.3676, 0.3908], ["O", 0.4464, 0.5374, 0.2447], ["O", 0.1784, 0.0273, 0.4833], ["O", 0.1558, 0.5323, 0.2747], ["O", 0.0434, 0.8482, 0.8866], ["Zr", 0.4801, 0.4697, 0.3963], ["Ta", 0.6052, 0.6861, 0.0352], ["O", 0.6134, 0.6592, 0.6589], ["Ta", 0.1602, 0.395, 0.3606], ["Ta", 0.8994, 0.8223, 0.5504], ["Zr", 0.6717, 0.8282, 0.7439], ["O", 0.2749, 0.2044, 0.7022], ["O", 0.6404, 0.5628, 0.3935], ["Ta", 0.8924, 0.22, 0.9939], ["O", 0.7156, 0.8782, 0.3609], ["O", 0.6447, 0.7269, 0.1923], ["Zr", 0.2115, 0.29, 0.0569], ["Ta", 0.4423, 0.7401, 0.5621], ["Ta", 0.4835, 0.1583, 0.3919], ["Ta", 0.0976, 0.4744, 0.6597], ["O", 0.4362, 0.9666, 0.0645], ["O", 0.4235, 0.2141, 0.5391], ["O", 0.1907, 0.8957, 0.2857], ["O", 0.5603, 0.7723, 0.4397], ["O", 0.0013, 0.0418, 0.3295], ["O", 0.6245, 0.763, 0.8947], ["O", 0.2756, 0.6946, 0.1587], ["O", 0.242, 0.3056, 0.8949], ["O", 0.146, 0.0771, 0.8825], ["O", 0.0845, 0.2349, 0.3955], ["O", 0.4171, 0.5975, 0.4963], ["O", 0.2852, 0.4393, 0.0949], ["O", 0.1131, 0.3209, 0.2092], ["Ta", 0.3705, 0.5717, 0.1036], ["Ta", 0.3371, 0.8455, 0.1376], ["O", 0.1586, 0.6055, 0.7427], ["Zr", 0.7228, 0.262, 0.5007], ["O", 0.0342, 0.7243, 0.212], ["O", 0.5448, 0.13, 0.2366], ["O", 0.7656, 0.629, 0.0294], ["O", 0.2108, 0.9099, 0.0523], ["O", 0.6409, 0.0992, 0.4505], ["O", 0.5134, 0.4124, 0.6024], ["O", 0.5394, 0.8693, 0.626], ["O", 0.3591, 0.2031, 0.0816], ["O", 0.8763, 0.1818, 0.4969], ["O", 0.9583, 0.578, 0.8604], ["O", 0.9869, 0.4703, 0.3697], ["O", 0.5001, 0.2444, 0.7863], ["O", 0.0594, 0.3553, 0.7506], ["O", 0.732, 0.5033, 0.826], ["Ta", 0.0705, 0.9724, 0.9842], ["Ta", 0.8464, 0.5155, 0.9556], ["O", 0.5921, 0.1461, 0.9738], ["O", 0.9639, 0.5157, 0.0912], ["O", 0.1569, 0.4225, 0.5223], ["O", 0.7891, 0.204, 0.8635], ["Ta", 0.3003, 0.9648, 0.4012], ["O", 0.5604, 0.306, 0.3952], ["Ta", 0.6959, 0.7063, 0.3452], ["Ta", 0.033, 0.175, 0.2395], ["O", 0.984, 0.9276, 0.1233], ["Ta", 0.0309, 0.8785, 0.2675], ["O", 0.8932, 0.2051, 0.1602], ["O", 0.7464, 0.9089, 0.5884], ["O", 0.8443, 0.7768, 0.7291], ["O", 0.1245, 0.1198, 0.1231], ["Ta", 0.4888, 0.1108, 0.087], ["O", 0.9577, 0.526, 0.6016], ["O", 0.6799, 0.2038, 0.662], ["O", 0.2941, 0.434, 0.7025], ["Ta", 0.4064, 0.3026, 0.67], ["O", 0.7995, 0.6966, 0.493]]}, "run_times": ["r²SCAN and HSE06 on the channel's crystal in our DFT code (8 atoms): 8 s on 16 vCPUs (Intel Xeon).", "melt, quench and vibrations of the glass with PET-MAD, 6 runs (102 atoms): 1,715 to 2,335 s each on 4 vCPUs (AMD EPYC).", "r²SCAN relaxation of the glass in our DFT code, 6 runs (102 atoms): 155 to 706 s each on 16 vCPUs (AMD EPYC, Intel Xeon).", "levels of the glass in our DFT code, once with HSE06 and twice with dielectric-dependent PBE0, 6 runs (102 atoms): 249 to 494 s each on 16 vCPUs (AMD EPYC, Intel Xeon).", "melt and quench of the insulator on the channel with PET-MAD, 10 runs (265 atoms): 671 to 2,036 s each on 16 vCPUs (AMD EPYC, Intel Xeon).", "r²SCAN relaxation of the stack in our DFT code, 10 runs (361 atoms): 168 to 348 s each on 16 vCPUs (AMD EPYC, Intel Xeon)."]}